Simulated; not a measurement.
{"formula": "Ba2Ca3Mg2", "space_group": "Cmmm", "property": "surface energy and work function", "of": {"face": "(0 0 1)", "termination": "half a plane of CaMg2, with Ba2Ca2 at 2.06 Å beneath it as cut"}, "method": {"name": "r²SCAN on a slab", "program": "dft", "known_error": "In our r²SCAN tests on four faces of Fe and Ni, work functions were 0.25 to 1.0 eV too low, and Fe's mean surface energy matched measurement; other magnets' are untested."}, "notes": ["The slab was started in the crystal's magnetic order, and no other was tried at the face.", "The surface stress is rough: in our test on one face of a metal, it went from 0.8 to 1.9 N/m with the mesh and the thickness.", "The cut leaves half of one plane on each side, and a face that ends in a whole plane can have very different values.", "The cut breaks 9.6 Ca–Ca (3.87 to 4.13 Å), 5.5 Ba–Mg (3.78 Å), 5.5 Ca–Mg (3.42 Å) and 2.7 Ba–Ba (4.13 Å) bonds per nm², for the two new faces together.", "The slab is bare and stoichiometric. A learned potential (PET-OMat) chose its cut and starting positions, from which r²SCAN relaxed it, with its middle held. A reconstruction may have been missed, and no other thickness was tried."], "caution": "The crystal's structure or ground state is in some doubt; see the notes after the results.", "values": {"surface_energy_J_per_m2": 0.5, "work_function_eV": 2.93, "tensile_surface_stress_averaged_over_directions_N_per_m": 0.3, "outer_atoms_move_out_from_slab_middle_A": {"Ca": -0.02, "Mg": 0.01}}, "structure": {"cell": {"a": 4.237, "b": 34.342, "c": 4.126}, "sites": [["Ba", "4i", 0, 0.1913, 0], ["Ca", "2c", 0.5, 0, 0.5], ["Ca", "4i", 0, 0.0727, 0], ["Mg", "4j", 0, 0.3775, 0.5]], "relaxed_in": "r²SCAN", "starting_structure": "a calculated one from the Alexandria database", "slab": {"atoms": 42, "thickness_A": 12.4, "surface_cell": {"a": 4.24, "b": 34.34, "gamma": 90.0}}}, "ground_state": {"method": "r²SCAN", "program": "dft", "energy_above_hull_meV_per_atom": 43, "magnetic_order": "ferromagnetic", "kind_of_order_is_decided_in_this_method": false}, "notes_on_the_results": {"notes": ["Another cut of this face gives 0.5 J/m², as the mean of its two sides.", "The remaining notes are on the crystal's structure and ground state.", "The magnetic order is undecided, since the lowest states are too close to rank with confidence. DFT often gives a metal weak moments that the real one lacks, so this one's may not be real."]}, "run_times": {"this_property": ["The learned potential PET-OMat, first guess at the structure, which DFT may not use (7 atoms): 9 s on 4 vCPUs (Intel Xeon).", "The learned potential PET-OMat, screening and relaxations of candidate slabs, 3 runs (at most 96 atoms): from 35 s (1 face) to 4.6 min (14 faces) on 16 vCPUs, summing to 6.6 min.", "r²SCAN relaxation in a fixed cell, 4 runs (spin-polarised, cell with vacuum): from 27 s (7 atoms, 81 k-points, 4 steps) to 14 min (42 atoms, 18 k-points, 5 steps) on 16 vCPUs, summing to 23 min.", "r²SCAN single point, 8 runs (spin-polarised): from 25 s (7 atoms, 182 k-points, cell with vacuum) to 14 min (21 atoms, 52 k-points, cell with vacuum) on 16 vCPUs (Intel Xeon), summing to 51 min.", "Together these used 21 vCPU-hours.", "These runs were for 4 cuts of its faces together."]}}